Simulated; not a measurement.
{"material": "amorphous SiO₂/largely crystalline HfO₂ with an oxide layer of 50% Be and 50% Cs", "family": "dipole layers between amorphous silica and largely crystalline hafnia", "design": {"dopant": "Cs", "codopant": "Be", "share": 50}, "added_cations_1e14_per_cm2": {"Be": 3.63, "Cs": 3.63}, "method": "Learned potentials made this structure. NEP89 quenched the two films, and PET-MAD relaxed them, and then, with every mass set to 25 u, melted the middle of the stack at 5000 K, held it at 3200 K for 4.5 ps, cooled it to 1400 K in 9 ps and then to 100 K, and relaxed it. r²SCAN at 500 eV (PAW, Γ point, dipole correction) then relaxed it for up to 12 steps, towards 0.12 eV/Å. Atoms tagged 0 stayed where the potentials put them, and those tagged 2 moved as one body. The undoped stacks' and crystalline oxides' values were calculated beforehand in the DFT code, with the same PAW files. A threshold shift is the vacuum step of a blank, which is the same stack with a layer of HfO₂, less this stack's.", "check_against_measurements": "This method missed its check: for six elements, differences between mean shifts were 0.32 V off, where 0.25 was allowed and predicting no change gives 0.44. That supports a large change's direction, and not its size. The other quantities are unchecked. No measured shift was compared for Be. No measured shift was compared for Cs.", "limits": "There is no silicon channel, gate metal or fixed charge, and the layer was put at the interface by hand. The potentials have no explicit long-range electrostatics. PET-MAD's energies favour large dipoles more than r²SCAN's do, so it probably exaggerates differences between layers. The slab's free faces can set its gap. The melt's height is fixed by an assumed volume for each oxide, which the added thickness mostly repeats.", "note": "This is one small glass. Its step scatters from glass to glass by 0.6 to 1.2 V, depending on the layer, so only the mean of many is a prediction. A state's shares are as the DFT code divides it among the atoms, and another division would give other shares.", "zero_of_the_shifts": "The blank only adds HfO₂ to HfO₂, which should shift nothing, yet its vacuum step lies 0.26 ± 0.05 V from that of the stack with no layer, for an unknown cause. So the zero of these shifts is unsure by about that much, and those from the blank were mostly more negative than the measured ones.", "threshold_shift_of_all_cells_V": {"mean": -1.373, "standard_error": 0.101, "cells": 124, "mean_from_the_stack_with_no_layer": -1.105}, "r2SCAN": {"vacuum_step_hafnia_less_silica_eV": 1.665, "slab_gap_eV": 2.59, "highest_filled_state_shares": {"O": 0.95, "Si": 0.0, "Hf": 0.05, "Cs": 0.0, "Be": 0.0}, "lowest_empty_state_shares": {"O": 0.71, "Si": 0.26, "Hf": 0.0, "Cs": 0.02, "Be": 0.01}, "threshold_shift_V": -3.288, "largest_force_left_eV_per_angstrom": 3.021, "dopants": {"Be": {"effective_coordination_number": 2.74, "oxygen_bond_angstrom": 1.543, "share_of_its_oxygens_on_Si": 0.3, "share_of_its_oxygens_on_Hf": 0.7}, "Cs": {"effective_coordination_number": 6.18, "oxygen_bond_angstrom": 3.044, "share_of_its_oxygens_on_Si": 0.5, "share_of_its_oxygens_on_Hf": 0.5}}, "Si_O_Si_bridges": 46, "oxygens_on_one_Si": 4, "O_O_bonds": 0}, "structure_from_the_learned_potentials": {"cell_angstrom": [10.5, 10.5, 29.0], "elements": "O Si O Si O O O Si Si Si Si O O O O O O O Si O O O O O O O O Si Si O O O Si Si Si Si O O O O O Si O Si Si O O Si O O O Si Si Si O O Si O O O O O O O O O O Si Si O O Si O O O O Hf O Hf O Hf O O O O O O O Hf O O O O Hf O Hf Hf Hf Hf Hf O O O O O O O O Hf Hf O O O O O O O O Hf Hf O O Hf O Hf O O Hf O Hf O Hf O O Hf O Hf O Hf Hf O Hf O O O Cs O Cs Cs Be Be Be Be O O Cs O O", "tags": "11100011011101111000110011011101001011001111000111100000000100000100000112211211111112122112122122112222121111211122211212222222211211212212112211111111111111", "positions_angstrom": [[8.276, 4.381, 11.773], [4.229, 2.706, 11.825], [6.965, 2.67, 9.958], [8.991, 2.382, 6.384], [5.299, 9.043, 7.283], [9.316, 6.219, 5.298], [2.23, 0.472, 13.299], [8.998, 0.52, 11.63], [4.609, 7.704, 7.866], [1.986, 4.674, 11.274], [3.835, 0.051, 13.553], [1.974, 0.153, 10.549], [9.418, 9.768, 7.645], [0.015, 0.927, 12.02], [7.055, 5.345, 9.804], [2.457, 6.238, 11.13], [4.252, 5.198, 9.668], [3.86, 3.095, 8.171], [1.38, 1.75, 6.743], [6.755, 5.609, 5.29], [3.002, 3.775, 12.22], [4.374, 7.699, 9.481], [10.026, 8.776, 5.297], [5.055, 3.831, 6.032], [5.58, 3.701, 11.709], [8.678, 0.817, 10.054], [8.08, 2.36, 7.738], [4.016, 6.54, 10.602], [9.594, 5.304, 11.392], [9.604, 6.843, 11.985], [10.437, 7.407, 7.496], [7.941, 1.139, 12.664], [5.292, 5.45, 5.964], [2.692, 6.386, 6.315], [2.783, 1.059, 9.48], [8.342, 5.941, 8.924], [4.829, 6.835, 11.929], [9.644, 5.493, 9.78], [0.071, 2.704, 6.656], [8.96, 0.892, 5.679], [1.94, 4.084, 9.758], [1.359, 10.481, 12.038], [0.474, 4.605, 11.9], [10.101, 8.321, 11.491], [9.948, 10.167, 6.147], [8.339, 5.241, 7.483], [8.464, 3.611, 5.465], [7.612, 1.52, 9.029], [8.911, 9.377, 11.839], [0.908, 8.91, 12.237], [4.504, 1.531, 12.929], [4.161, 2.634, 6.649], [5.199, 0.071, 7.798], [8.218, 5.172, 5.864], [0.951, 0.298, 6.145], [2.693, 2.35, 5.977], [10.4, 7.28, 5.865], [2.547, 5.174, 7.408], [3.906, 0.121, 8.776], [10.368, 8.48, 9.899], [8.208, 7.57, 8.764], [5.4, 6.366, 7.331], [3.919, 6.022, 5.281], [6.625, 0.3, 8.506], [1.715, 1.569, 8.306], [3.694, 2.033, 10.457], [4.995, 1.237, 6.672], [9.597, 8.398, 8.495], [3.162, 4.442, 8.736], [3.12, 7.67, 7.209], [1.366, 6.71, 5.463], [6.929, 4.042, 10.812], [7.428, 2.346, 16.426], [1.769, 9.793, 23.715], [1.77, 6.295, 23.719], [7.662, 1.243, 18.772], [6.528, 6.108, 18.238], [1.767, 2.793, 23.715], [5.114, 8.382, 16.127], [0.12, 6.339, 20.111], [3.816, 1.019, 19.631], [5.381, 6.181, 20.002], [5.345, 2.836, 20.017], [8.975, 0.264, 15.127], [8.263, 6.698, 19.043], [4.174, 4.546, 21.706], [5.579, 8.1, 18.278], [9.424, 4.551, 21.704], [2.92, 8.044, 23.291], [5.377, 9.832, 20.118], [0.316, 9.715, 20.035], [9.427, 8.043, 21.706], [0.436, 7.744, 17.867], [2.916, 1.044, 23.288], [6.695, 1.046, 21.902], [1.606, 6.128, 17.671], [0.334, 9.793, 22.186], [5.585, 6.295, 22.19], [4.05, 7.946, 19.625], [6.601, 9.999, 18.488], [9.42, 1.05, 21.703], [1.449, 4.546, 21.901], [9.46, 9.797, 23.654], [9.458, 2.798, 23.655], [2.887, 6.327, 19.349], [9.462, 6.295, 23.661], [8.583, 9.451, 18.213], [2.576, 4.21, 17.885], [9.739, 8.153, 19.364], [3.929, 4.452, 19.513], [6.699, 4.547, 21.9], [1.998, 0.937, 18.537], [10.496, 3.082, 20.017], [6.515, 9.766, 16.532], [4.17, 1.045, 21.705], [7.021, 6.295, 23.718], [4.211, 9.796, 23.663], [5.1, 1.054, 18.098], [8.768, 0.963, 17.002], [8.166, 1.046, 23.287], [2.913, 9.55, 19.618], [4.211, 6.293, 23.659], [8.17, 8.044, 23.29], [1.454, 8.045, 21.9], [2.916, 4.543, 23.29], [7.018, 2.797, 23.717], [6.701, 8.044, 21.901], [5.581, 2.796, 22.189], [7.02, 9.794, 23.716], [1.212, 2.816, 18.502], [2.809, 2.804, 19.94], [5.582, 9.794, 22.19], [3.393, 7.627, 16.939], [4.103, 7.342, 14.507], [0.331, 2.796, 22.186], [4.326, 10.137, 14.996], [8.168, 4.546, 23.289], [1.445, 1.044, 21.899], [6.427, 2.724, 18.172], [0.333, 6.296, 22.19], [5.237, 4.479, 17.883], [9.415, 4.807, 19.552], [4.176, 8.051, 21.708], [4.208, 2.795, 23.658], [0.086, 4.733, 17.91], [6.223, 9.292, 10.98], [10.396, 1.946, 17.198], [0.848, 3.276, 14.778], [9.192, 7.762, 15.493], [2.962, 7.012, 15.539], [1.538, 10.151, 19.251], [4.231, 7.793, 13.047], [8.177, 0.818, 14.095], [1.774, 6.092, 15.684], [6.398, 6.76, 16.307], [5.46, 4.482, 14.783], [4.036, 9.268, 12.58], [7.662, 4.285, 18.678]]}, "structure_after_r2SCAN": {"cell_angstrom": [10.5, 10.5, 29.0], "elements": "O Si O Si O O O Si Si Si Si O O O O O O O Si O O O O O O O O Si Si O O O Si Si Si Si O O O O O Si O Si Si O O Si O O O Si Si Si O O Si O O O O O O O O O O Si Si O O Si O O O O Hf O Hf O Hf O O O O O O O Hf O O O O Hf O Hf Hf Hf Hf Hf O O O O O O O O Hf Hf O O O O O O O O Hf Hf O O Hf O Hf O O Hf O Hf O Hf O O Hf O Hf O Hf Hf O Hf O O O Cs O Cs Cs Be Be Be Be O O Cs O O", "tags": "11100011011101111000110011011101001011001111000111100000000100000100000112211211111112122112122122112222121111211122211212222222211211212212112211111111111111", "positions_angstrom": [[8.251, 4.457, 11.747], [4.218, 2.902, 11.739], [6.938, 2.752, 9.927], [8.991, 2.382, 6.384], [5.299, 9.043, 7.283], [9.316, 6.219, 5.298], [2.271, 0.604, 13.212], [8.938, 0.57, 11.774], [4.609, 7.704, 7.866], [1.918, 4.743, 11.227], [3.904, 0.358, 13.39], [1.956, 0.217, 10.519], [9.418, 9.768, 7.645], [-0.018, 0.989, 11.998], [7.032, 5.408, 9.765], [2.332, 6.323, 11.013], [4.206, 5.262, 9.662], [3.86, 3.095, 8.171], [1.38, 1.75, 6.743], [6.755, 5.609, 5.29], [3.003, 3.94, 12.129], [4.336, 7.742, 9.456], [10.026, 8.776, 5.297], [5.055, 3.831, 6.032], [5.549, 3.892, 11.63], [8.577, 0.859, 10.166], [8.08, 2.36, 7.738], [3.906, 6.615, 10.59], [9.584, 5.35, 11.388], [9.63, 6.9, 11.944], [10.437, 7.407, 7.496], [7.899, 1.067, 12.883], [5.292, 5.45, 5.964], [2.692, 6.386, 6.315], [2.802, 1.096, 9.484], [8.342, 5.941, 8.924], [4.68, 6.982, 11.918], [9.644, 5.5, 9.764], [0.071, 2.704, 6.656], [8.96, 0.892, 5.679], [1.904, 4.108, 9.718], [1.35, 10.596, 12.019], [0.443, 4.64, 11.895], [10.129, 8.392, 11.499], [9.948, 10.167, 6.147], [8.339, 5.241, 7.483], [8.464, 3.611, 5.465], [7.584, 1.55, 9.068], [8.936, 9.41, 11.895], [0.942, 9.0, 12.218], [4.549, 1.787, 12.832], [4.161, 2.634, 6.649], [5.199, 0.071, 7.798], [8.218, 5.172, 5.864], [0.951, 0.298, 6.145], [2.693, 2.35, 5.977], [10.4, 7.28, 5.865], [2.547, 5.174, 7.408], [3.906, 0.121, 8.776], [10.358, 8.53, 9.891], [8.208, 7.57, 8.764], [5.4, 6.366, 7.331], [3.919, 6.022, 5.281], [6.625, 0.3, 8.506], [1.715, 1.569, 8.306], [3.688, 2.124, 10.408], [4.995, 1.237, 6.672], [9.597, 8.398, 8.495], [3.162, 4.442, 8.736], [3.12, 7.67, 7.209], [1.366, 6.71, 5.463], [6.918, 4.122, 10.795], [8.277, 3.683, 16.175], [2.497, 11.142, 23.312], [2.498, 7.645, 23.317], [8.315, 2.437, 18.433], [7.27, 7.334, 17.886], [2.495, 4.142, 23.313], [5.725, 9.258, 15.786], [0.873, 7.683, 19.639], [4.528, 2.326, 19.234], [6.109, 7.526, 19.601], [6.06, 4.105, 19.649], [9.46, 1.303, 15.034], [9.0, 8.003, 18.647], [4.902, 5.895, 21.303], [6.303, 9.354, 17.813], [10.151, 5.9, 21.302], [3.648, 9.393, 22.888], [6.117, 11.15, 19.616], [0.985, 11.108, 19.622], [10.155, 9.392, 21.304], [1.165, 9.247, 17.592], [3.644, 2.393, 22.886], [7.422, 2.395, 21.5], [2.178, 7.486, 17.616], [1.062, 11.143, 21.783], [6.312, 7.644, 21.788], [4.742, 9.228, 19.212], [7.162, 11.294, 17.848], [10.148, 2.399, 21.3], [2.177, 5.895, 21.498], [10.188, 11.147, 23.251], [10.186, 4.147, 23.253], [3.563, 7.619, 19.216], [10.19, 7.644, 23.259], [9.167, 10.726, 17.76], [3.258, 5.614, 17.584], [10.394, 9.56, 19.017], [4.621, 5.78, 19.184], [7.426, 5.896, 21.497], [2.702, 2.252, 18.14], [11.202, 4.392, 19.616], [6.996, 10.891, 15.813], [4.898, 2.394, 21.303], [7.749, 7.644, 23.316], [4.939, 11.145, 23.261], [5.767, 2.404, 17.599], [9.598, 2.297, 16.776], [8.893, 2.395, 22.885], [3.617, 10.854, 19.217], [4.939, 7.642, 23.256], [8.898, 9.394, 22.887], [2.182, 9.394, 21.497], [3.644, 5.892, 22.887], [7.746, 4.146, 23.314], [7.429, 9.393, 21.499], [6.308, 4.146, 21.787], [7.748, 11.143, 23.314], [1.929, 4.145, 18.108], [3.527, 4.103, 19.544], [6.31, 11.143, 21.788], [4.051, 8.615, 16.846], [4.616, 7.941, 14.443], [1.059, 4.145, 21.784], [4.448, 10.603, 14.834], [8.896, 5.895, 22.886], [2.173, 2.394, 21.496], [7.166, 4.008, 17.882], [1.061, 7.645, 21.787], [5.94, 5.726, 17.582], [10.094, 6.129, 19.232], [4.904, 9.4, 21.306], [4.936, 4.144, 23.255], [0.712, 6.04, 17.601], [6.398, 9.113, 10.878], [11.205, 3.362, 16.653], [-0.459, 5.402, 14.964], [10.038, 9.094, 15.279], [3.447, 8.027, 15.472], [2.242, 11.449, 18.835], [4.381, 8.143, 12.964], [8.024, 1.088, 14.384], [2.143, 7.391, 15.58], [7.136, 7.791, 15.928], [4.684, 4.899, 15.045], [4.194, 9.587, 12.416], [8.378, 5.569, 18.36]]}, "run_times": ["melt and quench of 2 cells with the learned potential PET-MAD, 64 runs (158 atoms): 2,095 to 4,221 s each on 4 vCPUs (AMD EPYC, Intel Xeon).", "r²SCAN relaxation, 125 runs (158 atoms): 93 to 1,151 s each on 16 vCPUs (AMD EPYC, Intel Xeon).", "HSE06 single point, 4 runs (158 atoms): 336 to 896 s each on 16 vCPUs (AMD EPYC, Intel Xeon)."]}